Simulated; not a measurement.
{"formula": "TlCl", "space_group": "Pm-3m", "property": "the electronic and static permittivities, Born charges and optical vibrations at Γ", "method": {"name": "the dielectric response, starting from the crystal as relaxed in HSEsol", "program": "our DFT code", "run_in": "HSEsol", "as_run": ["Our DFT code calculated the response to a field and the vibrations at Γ by perturbation theory in HSEsol, for the relaxed crystal."], "by_quantity": ["birefringence: HSEsol, of the electrons alone, at long wavelengths; in size", "refractive index: HSEsol, of the electrons alone, at long wavelengths"], "in_general": "Perturbation theory gives the electronic permittivity and, except in most magnets, the Born charges. Where it can't take the ground state's functional, another stands in. Harmonic vibrations give the ions' part. Against measurements, r²SCAN's electronic permittivity was typically 5% off (HSE06's 2%), at worst 31% high or 66% low, and the top frequency 3%. Across 120 crystals, r²SCAN's static permittivity was typically 4% off below 20, and 21% above. Our DFT code gives the electrons' response and force constants. A repeat uses VASP. Our own scripts take slopes where runs give only forces or Berry phases, impose symmetry and sum rules, find the modes, and apply Gonze and Lee's formulas."}, "notes": ["Our DFT code calculated the response to a field and the vibrations at Γ by perturbation theory in HSEsol, for the relaxed crystal."], "structure": {"cell": {"a": 3.784}, "sites": [["Tl", "1a", 0, 0, 0], ["Cl", "1b", 0.5, 0.5, 0.5]], "relaxed_in": "HSEsol", "starting_structure": "a measured one from the Crystallography Open Database"}, "values": {"electronic_permittivity": 5.12, "static_permittivity": 65.8, "refractive_index": 2.263, "birefringence": 0, "lowest_optical_vibration_at_Γ_in_cm⁻¹": 46, "highest_vibration_at_Γ_without_the_longitudinal_shift_in_cm⁻¹": 46, "highest_vibration_at_Γ_with_the_longitudinal_shift_in_cm⁻¹": 165}, "notes_on_the_results": {"notes": ["Electronic permittivity ε∞, with the ions held: 5.12. Well below the gap and above the vibrations, the mean gives a refractive index of 2.263.", "Born charges in e, as means over directions: Tl +2.07, Cl −2.07.", "Static permittivity, with the ions free and the cell held: 65.8. The ions' part comes from the vibration at 46 cm⁻¹, whose kinetic energy is 85% Cl and 15% Tl.", "Optical vibrations at Γ, without the longitudinal shift, in cm⁻¹: 46* (×3). Those marked * are infrared-active. With the field that a long polar wave brings, the highest frequency in any direction is 165 cm⁻¹."]}, "run_times": {"this_calculation": ["Our DFT code, HSEsol DFPT Γ-point phonons with their ground state (2 atoms, 256 k-points): 20 s on 16 vCPUs (Intel Xeon).", "Our DFT code, HSEsol single point (2 atoms, 5×5×5 k-mesh): 4 s on 16 vCPUs (Intel Xeon).", "Our DFT code, HSEsol DFPT permittivity and Born charges with their ground state (2 atoms, 5×5×5 k-mesh, 6×6×6 k-mesh for the field's response in a reduced basis, 4×4×4 k-mesh for the exact exchange in that response): 52 s on 16 vCPUs (Intel Xeon).", "Together these used 20 vCPU-minutes."]}}